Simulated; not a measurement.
{"subject": "Diffusion of one Cu adatom on Ir(100)", "series": ["Adatoms on Ir(100), in which the adatom changes", "Cu adatoms on metals' fcc (100) faces, in which the substrate's metal changes"], "substrate": "The cell has Ir₈₀ and one adatom, in 10.84 × 10.84 Å at 90°, and is 23.2 Å high. It was cut from the fcc crystal (a = 3.834 Å in r²SCAN+rVV10), with close-packed rows along x, and its lowest 32 atoms are held. The clean slab was relaxed in each semilocal method, also from one random shake, which found nothing lower by over 0.02 eV. No other reconstruction was tried, whatever the real face does.", "method": {"r²SCAN+rVV10": "Plane-wave PAW in the DFT code, with a cutoff of 570 eV (the middle of a smooth one), 3 × 3 k-points centred on Γ, Gaussian smearing of 0.15 eV extrapolated to zero, and a dipole correction. Sites and saddles were run without spin, unless a test of each found a lower magnetic state. Each site and saddle is converged to 0.03 eV/Å on DFT's own forces, and each saddle's DFT curvature along its path is negative or nearly zero, unless a doubt says otherwise. Forces had an SCF tolerance of 1e-6 eV an atom, which is looser than the default. Each energy had the default, and the program's search for lower electronic states.", "PBEsol": "Converged in the same way at its own lattice constant (-0.1%), with a cutoff of 420 eV. Its points began at r²SCAN+rVV10's, and it had no search of its own for other sites or paths.", "RPBE": "Converged in the same way at its own lattice constant (+1.4%), with a cutoff of 420 eV. Its points began at r²SCAN+rVV10's, and it had no search of its own for other sites or paths.", "search": "The learned potential PET-MAD-S v1.6.0 and then PET-OMAD-S v1.0.0, corrected to this case's 11 r²SCAN+rVV10 points, proposed the structures. From 5 unlike places it found 1 site and traced 1 path between sites, and 2 exchanges with one surface atom, of which DFT followed the lowest if it came within about 0.6 eV of the hops. Every energy here is DFT's, but which sites a saddle joins, and the stability of each point in other directions, rest on that corrected potential. An exchange that DFT didn't follow can still end far below the adatom's lowest site.", "left_out": "The energies have no zero-point or thermal part, and no spin–orbit coupling. The cell is neutral, and the surface has no defects but those named."}, "known_errors": ["Against 87 measured barriers on flat faces, mostly of metals, r²SCAN+rVV10's median error is 26% (0.08 eV), more often too high than too low, which misses our mark of 20%. Between cases that share an adatom or a substrate and differ by over 0.1 eV, it has the right order in 169 of 186 pairs, with a mean error of 47% of the mean difference. The measurements have errors too, and those of different laboratories sometimes differ severalfold. On the 67 that all three have, the median errors are 25% in r²SCAN+rVV10, 26% in PBEsol and 19% in RPBE.", "Against 26 measured adsorption energies of metal atoms, nearly all on metals, r²SCAN+rVV10's median error is 26% (0.53 eV; always guessing the measured median gives 15%), and it binds too strongly in 21. That misses our mark of 10%.", "A harder search from other starts, begun on another potential, was made for 24 random cases of this sort. It changed none of 31 barriers by over 0.03 eV, and 2 more had a value in only one of the searches. Rearranged structures are only met by chance, and it met one over 0.1 eV below the usual search's lowest in 1 of those cases. In one its lowest site was 1.6 eV (20%) higher.", "In 15 random cases on flat metals, two more layers with a finer k-mesh and more vacuum changed barriers by a mean of 0.01 eV (2% of their mean size) and at most 0.03 eV, and adsorption energies by a mean of 0.04 eV (1% or less of their mean size) and at most 0.14 eV. In 1 case the larger cell gave no barrier. In one more the two cells' lowest sites were unlike structures, 2.8 eV apart.", "In 11 random cases on flat metals, a wider cell changed barriers by a mean of 0.01 eV (3% of their mean size) and at most 0.07 eV, and adsorption energies by a mean of 0.04 eV (1% of their mean size) and at most 0.11 eV. In one more the two cells' lowest sites were unlike structures, 1.1 eV apart."], "meanings": "An adsorption energy is from the clean slab and the free atom, and is negative where the atom binds. A barrier for hopping is the highest saddle on the lowest route that was found from the adatom's lowest site to a copy of it, less that site's energy. A structure counts as rearranged, and not as a site, if an atom of the slab has left its place, or if the adatom lies over 2 Å below where it would touch the slab from above (by covalent radii).", "energies_eV": {"barrier for hopping, in the easiest direction": {"r²SCAN+rVV10": 0.722, "PBEsol": 0.741, "RPBE": 0.587}, "adsorption energy": {"r²SCAN+rVV10": -4.459, "PBEsol": -4.354, "RPBE": -3.401}}, "agreement_between_methods": ["The barrier for hopping spans 0.154 eV among these 3 methods, or 23% of their mean size.", "The adsorption energy spans 1.058 eV among these 3 methods, or 26% of their mean size.", "They agree on the sign of each energy that more than one of them gives."], "rates_per_second": {"about": "At 25, 100, 250 and 400 °C, for crossing one copy of that saddle from the site that its barrier counts from, by transition-state theory with no tunnelling or recrossing. Every method takes r²SCAN+rVV10's prefactors, which treat the adatom alone, on a held slab, as a quantum harmonic oscillator. The prefactors haven't been checked against measurements, and an error of 0.1 eV in a barrier changes a rate 49-fold at 25 °C and 5.6-fold at 400 °C.", "hopping, in the easiest direction": {"prefactor": "3.6e12, 3.6e12, 3.6e12, 3.6e12 (from vibrations of 3.9, 3.9 and 5.8 THz at the site, and 4.0 and 6.3 THz across the saddle)", "r²SCAN+rVV10": "2.2e0, 6.3e2, 3.9e5, 1.4e7", "PBEsol": "1.1e0, 3.5e2, 2.6e5, 1.0e7", "RPBE": "4.3e2, 4.2e4, 7.9e6, 1.4e8", "fastest_over_slowest": "4.0e2, 1.2e2, 30, 14"}}, "routes_in_r²SCAN+rVV10": {"barrier for hopping, in the easiest direction": "Routes of this height span the whole plane. On the corrected potential one of them has 1 move, of 2.7 Å, and advances by (0.0, 2.7) Å."}, "sites_and_saddles_in_r²SCAN+rVV10": {"lowest site": {"place": "a fourfold hollow", "nearest_neighbours_A": "4 Ir at 2.53", "height_over_the_clean_slab's_outermost_atom_A": 1.64, "most_displaced_atom_of_the_slab": "Ir, by 0.03 Å", "adatom's_Bader_charge_e": 0.27, "adatom's_Hirshfeld_moment_muB": 0.0, "change_in_the_work_function_eV": -0.3, "atoms_around_the_adatom_A": "Cu 0.00 0.00 0.00; Ir 1.37 1.37 -1.62; Ir 1.37 -1.37 -1.62; Ir -1.37 1.37 -1.62; Ir -1.37 -1.37 -1.62; Ir 0.00 0.00 -3.44"}, "saddle of the hop": {"energy_over_the_lowest_site_eV": 0.722, "place": "a bridge", "nearest_neighbours_A": "2 Ir at 2.40", "height_over_the_clean_slab's_outermost_atom_A": 1.96, "most_displaced_atom_of_the_slab": "Ir, by 0.05 Å", "adatom's_Bader_charge_e": 0.28, "adatom's_Hirshfeld_moment_muB": 0.0, "change_in_the_work_function_eV": -0.49, "adatom's_rough_share_of_the_motion_along_the_path": 0.99, "atoms_around_the_adatom_A": "Cu 0.00 0.00 0.00; Ir -1.40 0.00 -1.95; Ir 1.40 0.00 -1.95; Ir -1.36 -2.72 -1.95; Ir 1.36 -2.72 -1.95; Ir 1.36 2.72 -1.95; Ir -1.36 2.72 -1.95; Ir 0.00 -1.35 -3.75; Ir 0.00 1.36 -3.75"}}, "clean_surface": {"work_function_eV": {"r²SCAN+rVV10": 5.73, "PBEsol": 5.68, "RPBE": 5.4}, "top_layer's_d_band_centre_from_the_Fermi_level_eV": {"r²SCAN+rVV10": {"Ir": -2.19}}}, "free_atom": {"moment_muB": {"r²SCAN+rVV10": 1.0, "PBEsol": 1.0, "RPBE": 1.0}}, "run_times": ["r²SCAN+rVV10 relaxation of a bulk metal in the DFT code (1 atoms): 12 s on 8 vCPUs (AMD EPYC).", "r²SCAN+rVV10 relaxation of a clean slab (80 atoms): 676 s on 16 vCPUs (AMD EPYC).", "search for sites and paths on the learned potential PET-MAD-S v1.6.0 (81 atoms): 128 s on 8 vCPUs (Intel Xeon).", "r²SCAN+rVV10 single points that steer the search in the DFT code, 2 runs (81 atoms): 138 to 411 s each on 16 vCPUs (AMD EPYC, Intel Xeon).", "search for sites and paths on the learned potential PET-OMAD-S v1.0.0, corrected to the DFT points so far, 2 runs (81 atoms): 119 to 138 s each on 8 vCPUs (AMD EPYC).", "r²SCAN+rVV10 points that settle a minimum, and its search for lower states, in the DFT code (81 atoms): 1,876 s on 16 vCPUs (Intel Xeon).", "r²SCAN+rVV10 points that settle a saddle, and its search for lower states, in the DFT code (81 atoms): 2,333 s on 16 vCPUs (Intel Xeon).", "r²SCAN+rVV10 single point of a clean slab, with the search for lower states, in the DFT code (80 atoms): 773 s on 16 vCPUs (AMD EPYC).", "r²SCAN+rVV10 states of a free atom in the DFT code (1 atoms): 40 s on 8 vCPUs (AMD EPYC).", "r²SCAN+rVV10 single points for the adatom's vibrations in the DFT code, 2 runs (81 atoms): 404 to 805 s each on 16 vCPUs (AMD EPYC, Intel Xeon).", "PBEsol relaxation of a bulk metal in the DFT code (1 atoms): 8 s on 8 vCPUs (AMD EPYC).", "PBEsol relaxation of a clean slab, 2 runs (80 atoms): 42 to 250 s each on 16 vCPUs (AMD EPYC).", "PBEsol single point of a clean slab, with the search for lower states, in the DFT code (80 atoms): 277 s on 16 vCPUs (AMD EPYC).", "PBEsol states of a free atom in the DFT code (1 atoms): 11 s on 8 vCPUs (AMD EPYC).", "PBEsol points that settle a minimum, and its search for lower states, in the DFT code (81 atoms): 1,291 s on 16 vCPUs (Intel Xeon).", "PBEsol points that settle a saddle, and its search for lower states, in the DFT code (81 atoms): 406 s on 16 vCPUs (AMD EPYC).", "RPBE relaxation of a bulk metal in the DFT code (1 atoms): 9 s on 8 vCPUs (AMD EPYC).", "RPBE relaxation of a clean slab, 2 runs (80 atoms): 30 to 284 s each on 16 vCPUs (AMD EPYC).", "RPBE single point of a clean slab, with the search for lower states, in the DFT code (80 atoms): 300 s on 16 vCPUs (AMD EPYC).", "RPBE states of a free atom in the DFT code (1 atoms): 11 s on 8 vCPUs (AMD EPYC).", "RPBE points that settle a minimum, and its search for lower states, in the DFT code (81 atoms): 712 s on 16 vCPUs (AMD EPYC 9755).", "RPBE points that settle a saddle, and its search for lower states, in the DFT code (81 atoms): 720 s on 16 vCPUs (AMD EPYC)."]}